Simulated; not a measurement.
{"material": "amorphous SiO₂/largely crystalline HfO₂ with an oxide layer of 50% Ga and 50% Y", "family": "dipole layers between amorphous silica and largely crystalline hafnia", "design": {"dopant": "Ga", "codopant": "Y", "share": 50}, "added_cations_1e14_per_cm2": {"Ga": 3.63, "Y": 3.63}, "method": "Learned potentials made this structure. NEP89 quenched the two films, and PET-MAD relaxed them, and then, with every mass set to 25 u, melted the middle of the stack at 5000 K, held it at 3200 K for 4.5 ps, cooled it to 1400 K in 9 ps and then to 100 K, and relaxed it. r²SCAN at 500 eV (PAW, Γ point, dipole correction) then relaxed it for up to 12 steps, towards 0.12 eV/Å. Atoms tagged 0 stayed where the potentials put them, and those tagged 2 moved as one body. The undoped stacks' and crystalline oxides' values were calculated beforehand in the DFT code, with the same PAW files. A threshold shift is the vacuum step of a blank, which is the same stack with a layer of HfO₂, less this stack's.", "check_against_measurements": "This method missed its check: for six elements, differences between mean shifts were 0.32 V off, where 0.25 was allowed and predicting no change gives 0.44. That supports a large change's direction, and not its size. The other quantities are unchecked. No measured shift was compared for Ga. Measured with Y alone, in other stacks: −0.14 V for 0.1 nm of its oxide, and −0.22 V for 0.7 nm (Zheng et al., IEEE Transactions on Electron Devices, 2022).", "limits": "There is no silicon channel, gate metal or fixed charge, and the layer was put at the interface by hand. The potentials have no explicit long-range electrostatics. PET-MAD's energies favour large dipoles more than r²SCAN's do, so it probably exaggerates differences between layers. The slab's free faces can set its gap. The melt's height is fixed by an assumed volume for each oxide, which the added thickness mostly repeats.", "note": "This is one small glass. Its step scatters from glass to glass by 0.6 to 1.2 V, depending on the layer, so only the mean of many is a prediction. A state's shares are as the DFT code divides it among the atoms, and another division would give other shares.", "zero_of_the_shifts": "The blank only adds HfO₂ to HfO₂, which should shift nothing, yet its vacuum step lies 0.26 ± 0.05 V from that of the stack with no layer, for an unknown cause. So the zero of these shifts is unsure by about that much, and those from the blank were mostly more negative than the measured ones. This layer's mean shift is negative from the blank and positive from the stack with no layer, so the calculation doesn't show which way it moves a threshold.", "threshold_shift_of_all_cells_V": {"mean": -0.249, "standard_error": 0.071, "cells": 126, "mean_from_the_stack_with_no_layer": 0.009}, "r2SCAN": {"vacuum_step_hafnia_less_silica_eV": -2.236, "slab_gap_eV": 3.96, "highest_filled_state_shares": {"O": 0.95, "Si": 0.03, "Hf": 0.0, "Ga": 0.0, "Y": 0.02}, "lowest_empty_state_shares": {"O": 0.46, "Si": 0.02, "Hf": 0.3, "Ga": 0.21, "Y": 0.01}, "threshold_shift_V": 0.814, "largest_force_left_eV_per_angstrom": 0.654, "dopants": {"Ga": {"effective_coordination_number": 3.66, "oxygen_bond_angstrom": 1.848, "share_of_its_oxygens_on_Si": 0.46, "share_of_its_oxygens_on_Hf": 0.54}, "Y": {"effective_coordination_number": 5.52, "oxygen_bond_angstrom": 2.279, "share_of_its_oxygens_on_Si": 0.35, "share_of_its_oxygens_on_Hf": 0.7}}, "Si_O_Si_bridges": 43, "oxygens_on_one_Si": 11, "O_O_bonds": 0}, "structure_from_the_learned_potentials": {"cell_angstrom": [10.5, 10.5, 29.0], "elements": "O O Si O O O O O O Si Si O Si Si Si O O O Si O O O Si O O O Si Si O O Si O O O Si O Si O O Si O O O O O Si O Si O Si Si O O Si Si Si O O O O O Si O O O O Si Si O O O O Hf Hf O Hf O O Hf O Hf O O Hf Hf O Hf O Hf O O O O O O Hf O O O O O Hf O Hf O O Hf Hf O O Hf O O O O O O O O O Hf O O O O Hf O O Hf Hf Hf O O Hf O Hf Hf O O O O O Hf O Ga Ga Ga O Y O O O O O Ga O Y O O O O O Y Y", "tags": "10000100011111010100010000011110100100011101110110011100100100010010101011121212111122212122221111112211112121212221212212112212111122222222112211111111111111111111", "positions_angstrom": [[5.275, 4.356, 10.252], [2.27, 1.735, 8.482], [4.449, 5.534, 6.284], [8.019, 7.15, 5.291], [8.524, 3.012, 6.516], [9.881, 5.692, 10.252], [5.318, 6.712, 5.543], [0.569, 9.319, 8.732], [6.514, 10.289, 7.782], [2.819, 0.748, 9.642], [2.41, 7.931, 11.836], [5.91, 8.79, 9.916], [8.6, 3.386, 15.548], [1.81, 0.449, 12.386], [6.81, 8.898, 8.599], [5.642, 2.644, 14.495], [5.598, 1.404, 5.919], [8.342, 9.032, 9.207], [6.651, 0.181, 6.184], [6.735, 7.722, 7.489], [9.37, 0.597, 7.935], [3.411, 0.537, 12.846], [8.494, 4.187, 7.628], [1.124, 5.967, 8.407], [9.398, 8.479, 6.982], [2.342, 7.92, 7.26], [1.857, 1.486, 6.894], [9.26, 4.186, 10.273], [4.206, 1.154, 10.341], [2.504, 6.999, 13.134], [4.769, 3.633, 13.551], [7.057, 4.287, 8.329], [1.63, 2.344, 12.549], [2.818, 5.676, 6.19], [5.484, 4.293, 8.674], [8.02, 2.572, 16.894], [4.62, 2.615, 6.416], [8.17, 0.663, 5.747], [8.886, 5.684, 7.212], [5.522, 8.004, 11.294], [1.697, 9.271, 12.385], [6.268, 6.57, 11.109], [1.88, 10.378, 6.662], [3.907, 8.034, 11.236], [10.079, 3.308, 11.354], [0.981, 5.919, 10.029], [4.791, 5.529, 7.879], [0.988, 3.771, 12.058], [6.012, 0.862, 12.281], [1.972, 9.331, 7.895], [1.638, 6.504, 6.94], [7.768, 4.348, 10.936], [8.864, 2.447, 14.258], [6.314, 4.984, 11.344], [9.27, 1.555, 6.612], [6.573, 7.714, 5.869], [1.496, 7.3, 10.649], [0.367, 1.914, 6.335], [4.869, 4.063, 5.684], [4.259, 2.869, 12.237], [4.868, 2.918, 8.018], [9.285, 6.987, 6.33], [3.149, 9.836, 8.887], [5.792, 4.737, 12.882], [9.59, 3.572, 8.656], [6.321, 9.27, 5.397], [4.533, 1.316, 11.915], [9.541, 9.507, 8.238], [1.656, 0.646, 10.759], [3.066, 2.214, 6.097], [1.696, 4.694, 10.885], [0.346, 6.641, 5.939], [5.052, 4.411, 19.526], [8.566, 4.444, 19.629], [9.977, 3.074, 19.336], [3.291, 0.677, 22.171], [6.748, 0.475, 20.029], [8.541, 9.769, 21.693], [5.041, 9.477, 19.618], [6.79, 7.364, 23.706], [10.0, 1.907, 17.58], [3.476, 3.16, 19.298], [10.323, 5.56, 19.986], [6.649, 1.606, 18.198], [10.291, 5.924, 22.183], [3.287, 4.55, 23.656], [8.544, 3.26, 23.279], [8.438, 0.55, 18.125], [5.042, 8.512, 23.277], [6.797, 8.447, 19.815], [1.542, 7.041, 21.89], [5.04, 1.795, 21.886], [5.041, 7.043, 21.888], [3.289, 9.801, 23.639], [5.123, 8.062, 17.949], [8.474, 9.711, 19.593], [10.16, 3.482, 16.187], [1.952, 10.354, 17.794], [1.073, 7.906, 18.789], [8.857, 8.113, 18.398], [10.289, 7.363, 23.705], [3.291, 5.924, 22.183], [10.328, 0.067, 19.98], [1.495, 4.128, 19.394], [3.273, 0.504, 19.981], [6.772, 3.189, 19.416], [6.79, 5.927, 22.18], [3.278, 1.488, 18.023], [10.295, 2.11, 23.699], [3.005, 1.238, 15.856], [8.541, 8.514, 23.278], [1.504, 5.381, 17.844], [8.546, 4.519, 21.7], [1.545, 1.794, 21.881], [1.536, 9.766, 21.692], [10.372, 0.651, 16.066], [6.793, 9.806, 23.649], [3.349, 8.436, 19.858], [5.046, 9.767, 21.693], [10.296, 4.553, 23.657], [1.654, 9.619, 19.62], [3.291, 2.107, 23.706], [6.793, 5.713, 20.056], [5.515, 5.381, 17.799], [5.037, 4.517, 21.7], [5.04, 3.26, 23.281], [6.897, 7.278, 16.329], [6.792, 4.553, 23.651], [10.322, 6.745, 17.764], [6.997, 7.024, 18.366], [5.134, 8.272, 15.881], [3.334, 5.587, 19.96], [8.54, 7.043, 21.888], [10.293, 0.675, 22.173], [6.791, 2.113, 23.702], [1.541, 8.51, 23.277], [6.791, 0.678, 22.174], [3.294, 7.361, 23.709], [10.29, 9.804, 23.648], [8.542, 1.794, 21.886], [1.468, 2.517, 17.984], [8.53, 5.584, 17.988], [1.544, 3.259, 23.279], [1.541, 4.515, 21.698], [6.622, 10.1, 13.405], [9.462, 0.725, 14.348], [6.22, 5.514, 15.914], [0.827, 0.507, 13.812], [1.51, 2.647, 14.724], [3.145, 8.161, 16.131], [7.685, 4.672, 15.317], [5.526, 10.166, 15.113], [0.515, 7.432, 16.065], [4.734, 6.356, 15.233], [4.82, 1.389, 15.474], [8.318, 9.961, 13.966], [1.456, 9.558, 15.743], [5.074, 0.2, 18.051], [5.049, 2.39, 17.153], [3.441, 4.04, 14.452], [0.931, 4.504, 13.535], [5.984, 8.537, 12.748], [2.367, 5.998, 14.806], [3.106, 7.017, 18.267]]}, "structure_after_r2SCAN": {"cell_angstrom": [10.5, 10.5, 29.0], "elements": "O O Si O O O O O O Si Si O Si Si Si O O O Si O O O Si O O O Si Si O O Si O O O Si O Si O O Si O O O O O Si O Si O Si Si O O Si Si Si O O O O O Si O O O O Si Si O O O O Hf Hf O Hf O O Hf O Hf O O Hf Hf O Hf O Hf O O O O O O Hf O O O O O Hf O Hf O O Hf Hf O O Hf O O O O O O O O O Hf O O O O Hf O O Hf Hf Hf O O Hf O Hf Hf O O O O O Hf O Ga Ga Ga O Y O O O O O Ga O Y O O O O O Y Y", "tags": "10000100011111010100010000011110100100011101110110011100100100010010101011121212111122212122221111112211112121212221212212112212111122222222112211111111111111111111", "positions_angstrom": [[5.358, 4.448, 10.261], [2.27, 1.735, 8.482], [4.449, 5.534, 6.284], [8.019, 7.15, 5.291], [8.524, 3.012, 6.516], [9.996, 5.643, 10.329], [5.318, 6.712, 5.543], [0.569, 9.319, 8.732], [6.514, 10.289, 7.782], [2.893, 0.755, 9.585], [2.524, 7.868, 11.796], [5.958, 8.779, 9.959], [8.946, 3.068, 15.332], [2.113, 0.476, 12.272], [6.81, 8.898, 8.599], [6.095, 2.795, 14.537], [5.598, 1.404, 5.919], [8.341, 9.031, 9.203], [6.651, 0.181, 6.184], [6.735, 7.722, 7.489], [9.37, 0.597, 7.935], [3.741, 0.446, 12.654], [8.494, 4.187, 7.628], [1.124, 5.967, 8.407], [9.398, 8.479, 6.982], [2.342, 7.92, 7.26], [1.857, 1.486, 6.894], [9.421, 4.118, 10.268], [4.313, 1.178, 10.19], [2.475, 6.85, 12.992], [5.155, 3.537, 13.436], [7.057, 4.287, 8.329], [2.131, 2.333, 12.27], [2.818, 5.676, 6.19], [5.484, 4.293, 8.674], [8.584, 2.639, 16.954], [4.62, 2.615, 6.416], [8.17, 0.663, 5.747], [8.886, 5.684, 7.212], [5.657, 7.905, 11.295], [2.013, 9.237, 12.54], [6.56, 6.572, 11.073], [1.88, 10.378, 6.662], [4.048, 7.862, 11.252], [10.326, 3.22, 11.279], [1.067, 5.945, 10.023], [4.791, 5.529, 7.879], [1.267, 3.682, 11.927], [6.329, 0.493, 11.88], [1.972, 9.331, 7.895], [1.638, 6.504, 6.94], [7.921, 4.222, 10.918], [8.705, 1.83, 14.313], [6.525, 4.972, 11.275], [9.27, 1.555, 6.612], [6.573, 7.714, 5.869], [1.562, 7.376, 10.582], [0.367, 1.914, 6.335], [4.869, 4.063, 5.684], [4.943, 2.678, 12.127], [4.868, 2.918, 8.018], [9.285, 6.987, 6.33], [3.149, 9.836, 8.887], [6.057, 4.778, 12.846], [9.59, 3.572, 8.656], [6.321, 9.27, 5.397], [4.884, 1.138, 11.698], [9.541, 9.507, 8.238], [1.761, 0.478, 10.701], [3.066, 2.214, 6.097], [1.876, 4.729, 10.8], [0.346, 6.641, 5.939], [5.501, 3.966, 18.807], [9.004, 4.062, 18.91], [10.589, 2.77, 18.875], [3.822, 0.347, 21.494], [7.253, 0.121, 19.441], [9.072, 9.438, 21.015], [5.568, 9.19, 18.898], [7.32, 7.033, 23.028], [10.53, 1.464, 17.223], [3.748, 2.834, 18.986], [10.838, 5.286, 19.284], [7.153, 1.382, 17.871], [10.821, 5.594, 21.505], [3.818, 4.22, 22.979], [9.075, 2.93, 22.602], [8.803, 0.222, 17.508], [5.573, 8.181, 22.599], [7.321, 8.141, 19.161], [2.073, 6.71, 21.213], [5.57, 1.465, 21.208], [5.572, 6.712, 21.21], [3.819, 9.471, 22.962], [5.717, 7.9, 17.252], [8.992, 9.367, 18.929], [10.577, 2.957, 15.683], [2.451, 10.121, 17.196], [1.659, 7.548, 18.189], [9.39, 7.821, 17.746], [10.82, 7.032, 23.028], [3.822, 5.594, 21.505], [10.847, -0.18, 19.219], [1.964, 3.873, 18.778], [3.821, 0.143, 19.376], [7.267, 2.858, 19.198], [7.321, 5.597, 21.502], [3.716, 1.265, 17.611], [10.825, 1.78, 23.022], [3.691, 1.23, 15.505], [9.072, 8.184, 22.6], [2.067, 5.071, 17.096], [9.077, 4.189, 21.022], [2.076, 1.464, 21.203], [2.067, 9.436, 21.015], [10.721, 0.058, 15.786], [7.324, 9.476, 22.971], [3.923, 8.118, 19.144], [5.577, 9.437, 21.016], [10.826, 4.222, 22.979], [2.202, 9.261, 18.941], [3.822, 1.777, 23.028], [7.347, 5.414, 19.373], [6.008, 5.169, 17.236], [5.567, 4.186, 21.023], [5.571, 2.93, 22.603], [7.325, 6.97, 15.594], [7.322, 4.223, 22.973], [10.845, 6.415, 17.265], [7.492, 6.735, 17.695], [5.636, 8.042, 15.041], [3.898, 5.298, 19.263], [9.07, 6.713, 21.211], [10.824, 0.345, 21.495], [7.322, 1.783, 23.024], [2.072, 8.18, 22.6], [7.322, 0.347, 21.496], [3.824, 7.03, 23.031], [10.821, 9.474, 22.97], [9.073, 1.464, 21.208], [1.953, 2.278, 17.297], [9.062, 5.316, 17.358], [2.074, 2.929, 22.601], [2.072, 4.185, 21.02], [7.118, 9.988, 13.13], [9.782, 0.363, 14.168], [6.603, 5.211, 15.33], [1.105, 0.637, 13.592], [2.045, 2.492, 14.592], [3.7, 8.146, 15.499], [8.193, 4.409, 14.946], [6.233, 10.167, 14.824], [0.986, 7.141, 15.538], [4.972, 6.077, 14.995], [5.471, 1.276, 15.304], [8.825, 9.618, 13.363], [1.854, 9.138, 15.029], [5.585, 0.069, 17.411], [5.517, 2.5, 17.204], [3.755, 3.863, 14.171], [1.189, 4.306, 13.435], [6.063, 8.372, 12.86], [2.58, 5.722, 14.599], [3.813, 6.689, 17.539]]}, "run_times": ["melt and quench of 2 cells with the learned potential PET-MAD, 64 runs (164 atoms): 1,965 to 5,488 s each on 4 vCPUs (AMD EPYC, Intel Xeon).", "r²SCAN relaxation, 127 runs (164 atoms): 103 to 983 s each on 16 vCPUs (AMD EPYC, Intel Xeon).", "HSE06 single point, 4 runs (164 atoms): 441 to 606 s each on 16 vCPUs (AMD EPYC)."]}